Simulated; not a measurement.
{"formula": "CaAg2TiF8", "space_group": "P2/m", "property": "spin–orbit splittings at the band edges", "method": {"name": "r²SCAN with spin–orbit coupling", "program": "dft", "known_error": "In our tests on 11 semiconductors with no atom heavier than tellurium, r²SCAN's split-off energies were typically 5% under the measured ones (in Carrier and Wei, arXiv:cond-mat/0403409), while its gaps are usually too narrow, and its spin splittings have had only one test against measurement (Sakano et al., arXiv:1205.3005)."}, "notes": ["The bands, and so the gap, were made self-consistent with spin–orbit coupling, with no atom moved.", "The crystal has an inversion, which with time reversal keeps every level twofold, so no band's spins are split.", "Coordinates of k are in the reciprocal axes of the conventional cell.", "The remaining notes are on the crystal's structure and ground state.", "r²SCAN puts Cu's and Ag's filled d levels too high, so such a compound's gap is typically 1 to 2 eV too narrow, and can close."], "structure": {"cell": {"a": 4.711, "b": 6.807, "c": 5.661, "beta": 92.89}, "sites": [["Ag", "2i", 0, 0.259, 0], ["Ca", "1g", 0.5, 0, 0.5], ["Ti", "1h", 0.5, 0.5, 0.5], ["F", "2m", 0.1314, 0, 0.2539], ["F", "2n", 0.1768, 0.5, 0.2986], ["F", "4o", 0.3574, 0.2944, 0.6848]], "relaxed_in": "r²SCAN", "starting_structure": "a calculated one from the Alexandria database"}, "values": {"r²SCAN_gap_without_the_coupling_eV": 1.9, "r²SCAN_gap_with_the_coupling_eV": 1.86, "valence_top_at": "zone-boundary point k = (0.5, 0, 0)", "conduction_bottom_at": "zone-boundary point k = (0.5, 0, −0.5)", "valence_spin_splitting_meV": 0, "valence_spin_splitting_coefficient_α_eV_Å": 0, "conduction_spin_splitting_meV": 0, "conduction_spin_splitting_coefficient_α_eV_Å": 0}, "ground_state": {"method": "r²SCAN", "program": "dft", "energy_above_hull_meV_per_atom": 81, "magnetic_order": "none"}, "notes_on_the_results": {"notes": ["Without the coupling, the conduction edge at the zone-boundary point k = (0.5, 0, −0.5) has three levels within 276 meV. With it, the second pair of levels there lies 205 meV higher than the first, and the third 280 meV higher. The closest fit to one threefold level has a split-off energy of 35 meV. That doesn't count as a value, since unrelated levels can fit so small an energy by chance.", "Without the coupling, the valence edge isn't a threefold level that lies clear of the other bands, so it gets no split-off energy."]}, "run_times": {"this_property": ["r²SCAN+SOC single point with band energies (12 atoms, 48 k-points, with a search for the band edges over many further k-points): 10 s on 16 vCPUs (AMD EPYC)."]}}